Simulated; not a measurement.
{"formula": "Ti4TaRh5", "space_group": "P4/mmm", "property": "optical response and colour of a metal", "method": {"name": "r²SCAN", "program": "dft", "known_error": "In our tests on 21 metals, its reflectance near 633 nm missed the measured one by 4 percentage points in the median, but by 19 to 28 in copper, TiN and AuAl₂, and in an earlier test by 38 in VN."}, "notes": ["The spectrum is that of independent particles, without local fields or spin–orbit coupling. The free electrons' damping isn't calculated, but taken as 0.1 eV. The transitions between bands are smeared by 0.1 eV, and their lifetimes, which would smooth peaks and dips, are left out.", "A reflectance is a flat surface's at normal incidence, and the colour is that of its mirror reflection in daylight. They and ε are means over polarisations. The film is free-standing and has that mean ε, and the sunlight is AM1.5G. The sphere is far smaller than the wavelength, and a value for a range is a mean over photon energy. The dip is the lowest clear local minimum from 390 to 750 nm, and its place is only rough.", "These are the figures of the magnetic order that is given, and can change much with that order. The plasma energy and colour can be far off if the moments are false.", "The lowest plasmon is taken as the first energy at which ε₁ rises through zero with an ε₂ under 2, or under 5 if that zero is sharp. The strongest peak of energy loss can lie far higher. Over 8 eV ε₁ often grazes zero, so the plasmon can be many eV wide, and another zero could have counted. Its energy hasn't been tested against measurement."], "caution": "The crystal's structure or ground state is in some doubt; see the notes after the results.", "structure": {"cell": {"a": 2.932, "c": 17.34}, "sites": [["Ti", "2g", 0, 0, 0.2044], ["Ti", "2g", 0, 0, 0.4009], ["Ta", "1a", 0, 0, 0], ["Rh", "1d", 0.5, 0.5, 0.5], ["Rh", "2h", 0.5, 0.5, 0.1122], ["Rh", "2h", 0.5, 0.5, 0.2976]], "relaxed_in": "r²SCAN", "starting_structure": "a calculated one from the Alexandria database"}, "values": {"unscreened_plasma_energy_of_free_electrons_eV": 4.14, "least_unscreened_plasma_energy_over_polarisations_eV": 3.21, "polarisation_of_plasmon_and_onset": "across c", "lowest_plasmon_eV": 10.1, "interband_onset_eV": null, "reflectance_percent": {"450 nm": 50, "550 nm": 53, "633 nm": 55, "650 nm": 55}, "permittivity_at_633_nm": {"ε1": 0.56, "ε2": 23}, "dip_in_reflectance": {"wavelength_nm": 480, "reflectance_percent": 49}, "interband_ε2": {"0.5 eV": 93, "0.75 eV": 47, "1 eV": 38, "1.25 eV": 32, "1.5 eV": 31, "2 eV": 22, "3 eV": 20, "5 eV": 13}, "colour_CIELAB": {"L*": 77, "a*": 1, "b*": 2, "C*": 2}, "sunlight_absorbed_by_an_opaque_piece_percent": 40, "daylight_through_a_10_nm_film_percent": 21, "width_of_hyperbolic_range_eV": 0.0, "absorption_of_a_small_sphere_in_water_um2_per_um3": {"400 to 700 nm": 11, "700 to 1350 nm": 4.6}, "mean_interband_ε2_from_800_to_2500_nm": 43}, "ground_state": {"method": "r²SCAN", "program": "dft", "energy_above_hull_meV_per_atom": 36, "magnetic_order": "antiferromagnetic", "kind_of_order_is_decided_in_this_method": false}, "notes_on_the_results": {"notes": ["The free electrons' plasma energy is 4.14 eV (4.5 across c and 3.2 along c). The plasmon is given for light polarised across c, where the crystal conducts best. That polarisation's ε₁ first rises through zero at 0.85 eV, but with an ε₂ of 44 that is too damped to count as a plasmon. The lowest zero that is sharp, or has little loss, is the plasmon at 10.10 eV.", "For light polarised across c, the ε₂ of the transitions between bands is already over 1 at 0.3 eV, the lowest energy that is looked at, so no onset is given. A clear window, in which it stays under 1 just above the plasmon, is looked for only where the plasmon lies under 5 eV.", "At 633 nm, by axis, ε is 0.13 + 27i across c and 1.4 + 14i along c. Depending on the polarisation, it reflects 58% across c and 47% along c, a contrast of 12 points by the unrounded values.", "The absorption of a small sphere of it in water has no strong, clear peak between 0.5 and 5 eV, but rises to 37 μm² per μm³ by 5 eV. The sphere's plasmon needs ε₁ near −3.5 and a small ε₂.", "From 3.25 eV to 4.04 eV, ε₁ is negative for one polarisation and positive for another, and that is the widest of several such stretches. But to count as hyperbolic it has to be larger in size than ε₂ in both, and no such range is 0.05 eV wide. Within that stretch it comes nearest at 3.56 eV, where ε is −3.5 + 19i across c and 7.0 + 25i along c.", "The remaining notes are on the crystal's structure and ground state.", "The magnetic order is undecided, since the lowest states are too close to rank with confidence. DFT often gives a metal weak moments that the real one lacks, so this one's may not be real."]}, "run_times": {"this_property": ["r²SCAN single point with independent-particle optics (10 atoms, 576 k-points, 288-point k-mesh for the optics, 172 bands, k·p interpolation between the k-points, spin-polarised): 5.7 min on 4 vCPUs (AMD EPYC)."]}}